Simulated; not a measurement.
{"material": "rutile TiO₂ with 4 Ce for Ti in 8 formula units, with its cations in a quasi-random order, stress-free", "wanted": "its permittivity, soft modes and gap, as a capacitor's dielectric", "series": ["rutile TiO₂ with 4 M for Ti in 8 formula units, with its cations in a quasi-random order, stress-free: M changes", "rutile TiO₂ with n times 1 Ce for Ti, with its cations in a quasi-random order, stress-free: the share changes"], "method": "Plane-wave PAW DFT in VASP 6.6.1 (a patched build, r10 and r13), at 0 K and without spin, in a neutral periodic cell, Ti₄Ce₄O₁₆. It has a cutoff of 600 eV, mostly the GW potentials, a correction for Pulay stress, and 16 k-points, moved a quarter of a step off Γ. Its cations' order is the one in that cell whose pair correlations are nearest to a random alloy's. The learned potential PET-MAD searched for distortions from 34 shaken starts, and PBEsol relaxed its lowest minimum. As the cell repeats, its added Ce atoms form an endless network of sites under 4.7 Å apart. Each functional relaxed the atoms and the lattice itself, and went on downhill wherever a vibration at Γ was unstable, alone or with a strain, whose stiffness was taken from the learned potential. So only distortions with this cell's period were tried. Force constants are by central differences: along all 69 directions in PBEsol, and along the soft and polar ones (16 in r²SCAN+rVV10 and 20 in the LDA) in the others, with PBEsol's between the rest. Optical permittivities and Born charges are by perturbation theory, which VASP doesn't have for meta-GGAs. So each permittivity that is labelled r²SCAN+rVV10 has that functional's structure and forces, but PBEsol's optical part and Born charges on that structure. For fields of 1 MV/cm, the atoms are relaxed at fixed strain under the field's forces on their zero-field Born charges, with the symmetry that the field leaves. Gaps are on a finer mesh through Γ. A hybrid's is for the r²SCAN+rVV10 structure, as PBEsol's gap there plus the hybrid's change from it on a coarse mesh. The dielectric-dependent hybrid is PBE0 with its share of exact exchange set to 1 over PBEsol's mean optical permittivity there.", "definitions": "Permittivities are relative and at fixed strain, for one domain with classical ions at 0 K, and have no part from moving walls, hopping defects or carriers. a, b and c are the conventional axes of the ideal rutile structure, as this cell deforms them. Where it shears them, values along a, b and c are along the three perpendicular directions that lie nearest to them. A mean is a third of the trace. A numerical range is for every force constant being 0.1 eV/Å² stiffer or softer, and a permittivity is given as over a value where a direction that carries a dipole is too flat to resolve. The permittivity between two fields is the change in electric displacement over the change in field, each applied to the relaxed cell. An axis's soft mode is the lowest transverse vibration that gives at least a tenth of the ions' permittivity along it, or else the one that gives most. Where several give about a tenth, a slight change in the forces can change which that is. A negative frequency is an imaginary one. A polar distortion is one that allows a polarisation which the ions on their ideal sites wouldn't, and may be only a dopant's off-centring. Shifts are from the nearest ideal sites, less the anions' mean shift. Their polarisation has no part from the electrons, and includes that of the atoms that move around a dopant or vacancy, which isn't ferroelectricity. Space groups hold within 0.012 Å, and coordinations are Hoppe's effective ones. A cell's framework is the bonds of the cations on Ti's sites, up to 1.3 times each one's mean length. The cell counts as its phase while it keeps most of the ideal framework's bonds, gains few others, and keeps roughly its shape, so it may be tilted, distorted, or rebuilt around a dopant.", "known_errors": ["Against measurements, where the first method is judged by marks that were set beforehand. In these checks alone, a cell with any polar distortion counts as having a 1/ε of 0, since none of the measured crystals is ferroelectric.", "1/ε of rutile, anatase, SnO₂ and GeO₂ at room temperature, in r²SCAN+rVV10, PBEsol and the LDA: 7 values are off by a mean 27%, 31% and 21%, or with signs −23%, −31% and −19% (mark 20%). That misses.", "1/ε of rutile, titanates and BaZrO₃ under 50 K, in r²SCAN+rVV10, PBEsol and the LDA: 6 values are off by a mean 32%, 49% and 31%, or with signs −27%, −49% and −2.7% (mark 20%). That misses.", "1/ε between undoped oxides or their axes, in r²SCAN+rVV10, PBEsol and the LDA: 20 changes are off by 23%, 24% and 26% of their mean size (mark 50%); the sign is right in 20, 20 and 20 of 20 (mark 80%). That passes. Scored again afterwards, with each polar cell's own permittivity: 20 changes are off by 24%, 26% and 26% of their mean size; the sign is right in 20, 19 and 20 of 20.", "1/ε with doping or alloying, in rutile, perovskites and MgO, where Al in rutile has only a sign, in r²SCAN+rVV10, PBEsol and the LDA: 7 changes are off by 132%, 122% and 136% of their mean size (mark 50%); the sign is right in 8, 5 and 7 of 10 (mark 80%). That misses. Scored again afterwards, with each polar cell's own permittivity: 7 changes are off by 62%, 72% and 63% of their mean size; the sign is right in 8, 6 and 7 of 10.", "SrTiO₃'s permittivity between ±1 MV/cm at room temperature, from a fit that is probably extrapolated, and which of two directions in rutile a field lowers more, in r²SCAN+rVV10, PBEsol and the LDA: 1 value is off by 39%, 54% and 17%, or with signs 39%, 54% and 17% (mark 30%); the sign is right in 1, 1 and 1 of 1 (mark 100%). That misses.", "Undoped oxides' soft modes at room temperature, in r²SCAN+rVV10, PBEsol and the LDA: 11 values are off by a mean 17%, 27% and 15%, or with signs −14%, −27% and −9% (mark 15%). That misses.", "Undoped oxides' lattice constants at room temperature, in r²SCAN+rVV10, PBEsol and the LDA: 12 values are off by a mean 0.2%, 0.3% and 1.2%, or with signs −0.2%, −0.3% and −1.2% (mark 0.5%). That passes.", "Undoped oxides' optical permittivity, which for the first method is PBEsol's on its structure, in r²SCAN+rVV10, PBEsol and the LDA: 7 values are off by a mean 15%, 16% and 15%, or with signs 15%, 16% and 15% (mark 10%). That misses.", "Undoped oxides' gaps, mostly optical ones, in HSE06, the dielectric-dependent hybrid, r²SCAN+rVV10, PBEsol and the LDA: 18 values are off by a mean 8%, 6%, 29%, 42% and 40%, or with signs −2.6%, 3.0%, −29%, −42% and −40% (mark 10%); 11 changes are off by 38%, 20%, 38%, 48% and 43% of their mean size (mark 50%); the sign is right in 10, 11, 10, 9 and 10 of 11 (mark 80%). That passes.", "Undoped rutile TiO₂ is much too soft here. Its permittivity in r²SCAN+rVV10 is about 270 along a and 440 along c, against a measured 90 and 167 at room temperature, and 115 and 251 at 4 K (Samara and Peercy). So it probably turns polar too readily with strain or dopants. In PBEsol even the stress-free crystal distorts, by its vibration at (½, ½, ¼), which the real one doesn't.", "A ferroelectric cell's permittivity is that of one frozen domain. So a dopant or strain that makes it more polar can lower it here, and yet raise it at room temperature, by bringing the Curie point nearer. No such permittivity has a check against measurements.", "A finer k-mesh moved a soft mode's force constant by up to 0.1 eV/Å² in rutile, anatase and SrTiO₃, which is about 3% of a permittivity of 100, and 30% of one of 1,000. Equivalent axes can differ by as much. Four cases were repeated whole on finer meshes, which moved their gaps by under 1%.", "In the first 63 repeats in Quantum ESPRESSO, with other potentials, PBEsol's 1/ε differed by a median 3%. Soft crystals differed more: KTaO₃'s permittivity was about 330 here and 2,500 there, and BaO's 109 and 75.", "A doped cell is one arrangement, and not an average over them. So the arrangement, and the cell's shape, can decide the sign of a change, and of a trend with the share.", "The learned potential slightly favours polar forms. Of the first 135 cells that were searched again from another seed, two ended lower, by 1 and 4 meV per formula unit. "], "doubts": ["Some of these results are doubtful; see the notes after them."], "static_permittivity_along_a_b_c": {"r²SCAN+rVV10": [33.8, 33.6, 39.9], "PBEsol": [33.9, 33.2, 40.5], "LDA": [31.7, 31.2, 38.2]}, "mean_static_permittivity": {"r²SCAN+rVV10": 35.8, "PBEsol": 35.9, "LDA": 33.7}, "principal_static_permittivities": {"r²SCAN+rVV10": [26.2, 39.2, 41.9], "PBEsol": [25.9, 39.3, 42.4], "LDA": [24.6, 36.6, 40.0]}, "optical_permittivity_along_a_b_c": {"PBEsol on the r²SCAN+rVV10 structure": [6.46, 6.66, 7.66], "PBEsol": [6.41, 6.57, 7.64], "LDA": [6.56, 6.73, 7.76]}, "along c (the most polarisable axis in PBEsol)": {"static_permittivity's_numerical_range": {"r²SCAN+rVV10": [39.3, 40.6], "PBEsol": [39.8, 41.2], "LDA": [37.7, 38.9]}, "permittivity_between_fields_of_±1_MV_per_cm": {"r²SCAN+rVV10": 40.0, "PBEsol": 40.5, "LDA": 38.2}, "polarisation_gained_in_each_field_uC_per_cm2": {"r²SCAN+rVV10": [3.48, 3.42], "PBEsol": [3.54, 3.46], "LDA": [3.32, 3.27]}, "energy_stored_in_each_field_J_per_cm3": {"r²SCAN+rVV10": [1.75, 1.7], "PBEsol": [1.77, 1.72], "LDA": [1.66, 1.63]}}, "soft_mode_along_a_b_c_per_cm": {"r²SCAN+rVV10": [134, 186, 237], "PBEsol": [250, 182, 231], "LDA": [184, 188, 239]}, "its_share_of_the_ions'_permittivity": {"r²SCAN+rVV10": [0.1, 0.12, 0.18], "PBEsol": [0.1, 0.17, 0.19], "LDA": [0.16, 0.12, 0.18]}, "the_cell's_lowest_and_highest_optical_vibration_per_cm": {"PBEsol": [62, 798]}, "gap_eV": {"r²SCAN+rVV10": 1.84, "PBEsol": 1.63, "LDA": 1.64, "HSE06": 3.28, "dielectric-dependent hybrid": 2.95}, "dielectric-dependent_hybrid's_share_of_exact_exchange": 0.144, "space_group": {"r²SCAN+rVV10": "P1, with a polar distortion", "PBEsol": "P1, with a polar distortion", "LDA": "P1, with a polar distortion"}, "a_b_c_A": {"r²SCAN+rVV10": [4.814, 4.832, 3.345], "PBEsol": [4.827, 4.813, 3.341], "LDA": [4.763, 4.766, 3.32]}, "angles_deg": {"r²SCAN+rVV10": [88.7, 90.8, 84.0], "PBEsol": [88.7, 91.0, 83.7], "LDA": [88.6, 90.9, 83.7]}, "volume_per_formula_unit_A3": {"r²SCAN+rVV10": 38.67, "PBEsol": 38.56, "LDA": 37.44}, "mean_polar_shift_of_Ti_along_a_b_c_A": {"r²SCAN+rVV10": [0.103, 0.109, -0.177], "PBEsol": [0.106, 0.107, -0.183], "LDA": [0.096, 0.107, -0.175]}, "polarisation_of_the_ions'_shifts_by_formal_charges_uC_per_cm2": {"r²SCAN+rVV10": 22.3, "PBEsol": 23.0, "LDA": 23.1}, "what_explains_them_in_r²SCAN+rVV10": {"by_element": {"Ti": {"mean_bond_A": 1.904, "shortest_bond_A": 1.735, "coordination": 4.8, "largest_shift_A": 0.5, "mean_PBEsol_born_charge_along_a_b_c_e": [5.26, 5.07, 6.19]}, "Ce": {"mean_bond_A": 2.273, "shortest_bond_A": 2.117, "coordination": 6.2, "largest_shift_A": 0.62, "mean_PBEsol_born_charge_along_a_b_c_e": [5.27, 5.78, 6.67]}, "O": {"largest_shift_A": 0.92, "mean_PBEsol_born_charge_along_a_b_c_e": [-2.63, -2.71, -3.22]}}, "framework's_bonds": {"ideal": 48, "lost": 3, "new": 4}, "valence_edge": {"over_the_mean_potential_at_the_oxygen_cores_eV": 122.28, "elements'_shares": {"O": 0.89, "Ce": 0.09}}, "conduction_edge": {"over_the_mean_potential_at_the_oxygen_cores_eV": 124.12, "elements'_shares": {"Ce": 0.98}}}, "changes": {"from": "rutile TiO₂, stress-free", "1000 over the mean static permittivity": {"r²SCAN+rVV10": 24.8, "PBEsol": 25.8, "LDA": 25.5, "methods_agree_on_the_sign": "yes"}, "the permittivity between fields of ±1 MV/cm along the most polarisable axis": {"r²SCAN+rVV10": -264.0, "PBEsol": -374.5, "LDA": -233.8, "methods_agree_on_the_sign": "yes"}, "the gap, in eV": {"r²SCAN+rVV10": -0.37, "PBEsol": -0.24, "LDA": -0.2, "HSE06": -0.12, "dielectric-dependent hybrid": -0.05, "methods_agree_on_the_sign": "yes"}}, "r²SCAN+rVV10_structure": {"cell_A": [[5.06, 5.08, 0.019], [4.554, -4.571, -0.096], [-4.758, -0.328, -6.651]], "fractional_positions": {"Ti": "0.3609 0.8947 0.7985; 0.1931 0.6658 0.2672; 0.8846 0.3949 0.7691; 0.5594 0.4628 0.9952", "Ce": "0.2351 0.2940 0.5253; 0.5750 0.0811 0.2750; 0.9474 0.0465 0.9892; 0.8001 0.6847 0.4851", "O": "0.3617 0.1816 0.7755; 0.4128 0.5947 0.8126; 0.1492 0.7263 0.5224; 0.4627 0.7819 0.4028; 0.1565 0.3573 0.2573; 0.1026 0.9420 0.2553; 0.1435 0.5166 0.9935; 0.8810 0.0654 0.6980; 0.8275 0.6852 0.7645; 0.5554 0.2823 0.5359; 0.9156 0.3400 0.5265; 0.5804 0.3860 0.2057; 0.2644 0.9637 0.9762; 0.6446 0.9977 0.9915; 0.7038 0.7630 0.2202; 0.7826 0.3919 0.9573"}}, "notes_on_the_results": {"doubts": ["The rutile cell is partly rebuilt, since its framework has 4 bonds that the ideal phase lacks.", "In r²SCAN+rVV10, PBEsol and the LDA the cell is polar, so its permittivity may be a frozen ferroelectric's, and far from that at room temperature."]}, "run_times": ["a search with the learned potential PET-MAD, 4 runs (24 atoms): 81 to 193 s each on 16 vCPUs (AMD EPYC).", "PBEsol relaxation in VASP, 17 runs (24 atoms): 218 to 1,267 s each on 16 vCPUs (AMD EPYC, Intel Xeon).", "PBEsol forces on displaced atoms in VASP, 18 runs (24 atoms): 1,317 to 4,258 s each on 16 vCPUs (AMD EPYC, Intel Xeon).", "r²SCAN+rVV10 relaxation in VASP, 13 runs (24 atoms): 669 to 2,412 s each on 16 vCPUs (AMD EPYC, Intel Xeon).", "PBEsol permittivity and Born charges by perturbation theory in VASP, 4 runs (24 atoms): 693 to 1,768 s each on 16 vCPUs (AMD EPYC, Intel Xeon).", "r²SCAN+rVV10 forces on displaced atoms in VASP, 22 runs (24 atoms): 1,078 to 2,777 s each on 16 vCPUs (AMD EPYC, Intel Xeon).", "LDA relaxation in VASP, 9 runs (24 atoms): 237 to 1,301 s each on 16 vCPUs (AMD EPYC, Intel Xeon).", "LDA forces on displaced atoms in VASP, 13 runs (24 atoms): 276 to 2,265 s each on 16 vCPUs (AMD EPYC, Intel Xeon).", "r²SCAN+rVV10 relaxation under constant forces in VASP, 2 runs (24 atoms): 2,302 to 2,797 s each on 16 vCPUs (AMD EPYC).", "r²SCAN+rVV10 levels on a fine mesh in VASP (24 atoms): 1,658 s on 16 vCPUs (AMD EPYC).", "PBEsol relaxation under constant forces in VASP, 2 runs (24 atoms): 589 to 694 s each on 16 vCPUs (AMD EPYC, Intel Xeon).", "PBEsol levels on a fine mesh in VASP, 6 runs (24 atoms): 616 to 2,369 s each on 16 vCPUs (AMD EPYC).", "LDA permittivity and Born charges by perturbation theory in VASP (24 atoms): 2,914 s on 16 vCPUs (AMD EPYC).", "LDA relaxation under constant forces in VASP, 2 runs (24 atoms): 668 to 671 s each on 16 vCPUs (AMD EPYC, Intel Xeon).", "LDA levels on a fine mesh in VASP (24 atoms): 1,126 s on 16 vCPUs (AMD EPYC).", "HSE06 single point in VASP, 5 runs (24 atoms): 889 to 1,301 s each on 32 vCPUs (AMD EPYC).", "dielectric-dependent hybrid single point in VASP (24 atoms): 1,017 s on 32 vCPUs (AMD EPYC).", "a relaxation with the learned potential PET-MAD (24 atoms): 35 s on 8 vCPUs (AMD EPYC)."]}